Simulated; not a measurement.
{"formula": "C17H15NO2S", "space_group": "P-1", "property": "band gap", "method": {"name": "HSE06, without phonons or spin–orbit coupling, but for the values that name the coupling", "program": "dft", "known_error": ""}, "notes": ["Coordinates of k are in the reciprocal axes of the conventional cell."], "structure": {"cell": {"a": 7.572, "b": 9.371, "c": 10.631, "alpha": 77.4, "beta": 72.17, "gamma": 80.77}, "sites": [["C", "2i", -0.0006, 0.1615, 0.3881], ["C", "2i", 0.0461, 0.0882, 0.2801], ["C", "2i", 0.0679, 0.4631, 0.3093], ["C", "2i", 0.0897, 0.958, 0.7616], ["C", "2i", 0.1457, 0.2128, 0.4315], ["C", "2i", 0.1717, 0.3745, 0.3822], ["C", "2i", 0.1896, 0.8124, 0.5446], ["C", "2i", 0.2772, 0.9305, 0.693], ["C", "2i", 0.3071, 0.4291, 0.4316], ["C", "2i", 0.3266, 0.8574, 0.5839], ["C", "2i", 0.3263, 0.6424, 0.1493], ["C", "2i", 0.2991, 0.3476, 0.9953], ["C", "2i", 0.348, 0.4121, 0.8607], ["C", "2i", 0.3763, 0.7039, 0.0132], ["C", "2i", 0.3741, 0.0739, 0.8137], ["C", "2i", 0.4372, 0.2898, 0.0588], ["C", "2i", 0.4649, 0.5826, 0.2128], ["H", "2i", 0.043, 0.5814, 0.7101], ["H", "2i", 0.048, 0.0171, 0.8446], ["H", "2i", 0.1122, 0.1921, 0.5411], ["H", "2i", 0.1919, 0.0644, 0.2275], ["H", "2i", 0.1532, 0.3431, 0.0509], ["H", "2i", 0.2289, 0.7574, 0.4586], ["H", "2i", 0.2795, 0.1484, 0.3964], ["H", "2i", 0.2418, 0.4567, 0.8099], ["H", "2i", 0.2677, 0.7464, 0.9639], ["H", "2i", 0.2896, 0.1709, 0.7778], ["H", "2i", 0.2998, 0.0239, 0.9157], ["H", "2i", 0.4017, 0.2411, 0.1643], ["H", "2i", 0.4721, 0.8406, 0.5284], ["H", "2i", 0.5201, 0.5505, 0.3947], ["H", "2i", 0.5057, 0.1053, 0.815], ["O", "2i", 0.3127, 0.3824, 0.5493], ["O", "2i", 0.4206, 0.9724, 0.7238], ["N", "2i", 0.4257, 0.527, 0.3514], ["S", "2i", 0.0877, 0.65, 0.2408]], "relaxed_in": "r²SCAN+rVV10", "starting_structure": "a measured one from the Crystallography Open Database"}, "values": {"band_gap_eV": 3.7, "gap_type": "indirect", "valence_top_at": "zone-boundary point k = (0, 0.5, 0)", "conduction_bottom_at": "zone-boundary point k = (0.5, 0, 0)", "least_direct_gap_eV": 3.76, "least_direct_gap_at": "zone-boundary point k = (0.5, 0.5, 0)", "band_gap_with_spin_orbit_eV": 3.7}, "ground_state": {"method": "r²SCAN+rVV10", "program": "dft", "energy_above_hull_meV_per_atom": 208, "band_gap_eV": 2.85, "magnetic_order": "none"}, "notes_on_the_results": {"notes": ["Spin–orbit coupling doesn't change the gap in r²SCAN on this structure, and so is taken not to change HSE06's.", "The remaining notes are on the crystal's structure and ground state.", "Its volume ends 7% smaller than in the measured structure from which it began. The calculation leaves out thermal and zero-point expansion."]}, "run_times": {"this_property": ["HSE06 single point with band energies (72 atoms, 18 k-points, bands at 6 k-points): 53 s on 32 vCPUs (Intel Xeon).", "r²SCAN single point, 2 runs (72 atoms): 11 s (18 k-points) and 31 s (60 k-points) on 16 vCPUs (Intel Xeon).", "r²SCAN single point with band energies, 2 runs (72 atoms, 18 k-points): 49 s (bands at 77 k-points) and 51 s (bands at 51 k-points) on 16 vCPUs (Intel Xeon).", "r²SCAN+SOC single point with band energies (72 atoms, 18 k-points, with a search for the band edges over many further k-points): 47 s on 16 vCPUs (Intel Xeon).", "Together these used 79 vCPU-minutes.", "Of these, the runs added for a study of the band edges with spin–orbit coupling (methods run: r²SCAN, r²SCAN+SOC) used 50 vCPU-minutes.", "A calculation may also rest on runs that weren't added for it."]}}